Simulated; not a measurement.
{"formula": "SrAgAlF6", "space_group": "P-31c", "property": "band gap", "method": {"name": "HSE06, without phonons or spin–orbit coupling, but for the values that name the coupling", "program": "dft"}, "notes": ["The change that spin–orbit coupling makes to the gap is from HSE06 made self-consistent with it."], "structure": {"cell": {"a": 5.911, "c": 8.218}, "sites": [["Ag", "2b", 0, 0, 0], ["Sr", "2c", "1/3", "2/3", 0.25], ["Al", "2d", "2/3", "1/3", 0.25], ["F", "12i", 0.0797, 0.4113, 0.6274]], "relaxed_in": "r²SCAN", "starting_structure": "a calculated one from the Alexandria database"}, "values": {"band_gap_eV": 5.08, "gap_type": "direct", "valence_top_at": "Γ", "conduction_bottom_at": "Γ", "least_direct_gap_eV": 5.08, "band_gap_with_spin_orbit_eV": 4.95, "least_direct_gap_with_spin_orbit_eV": 4.95}, "ground_state": {"method": "r²SCAN", "program": "dft", "energy_above_hull_meV_per_atom": 71, "band_gap_eV": 3.51, "magnetic_order": "none"}, "notes_on_the_results": {"on_the_method": {"known_error": "In our tests on ten ionic halides to which it gave 4 to 6 eV, HSE06 was 1.1 to 2.6 eV narrower than the measured band gap."}}, "run_times": {"this_property": ["HSE06 single point with band energies (18 atoms, 24 k-points, bands at 2 k-points): 24 s on 16 vCPUs (Intel Xeon).", "r²SCAN+SOC single point with band energies (18 atoms, 24 k-points, with a search for the band edges over many further k-points): 10 s on 16 vCPUs (AMD EPYC).", "HSE06+SOC single point (18 atoms, 24 k-points): 2.2 min on 16 vCPUs (Intel Xeon).", "Together these used 44 vCPU-minutes."]}}